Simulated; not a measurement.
{"material": "Lu₃Si₅ on BP(001)", "family": "semiconductors under one contact", "design": {"semiconductor": "BP", "face": "(001)", "contact": "Lu3Si5"}, "name": "Lu₃Si₅ on BP(001)", "semiconductor": "BP", "semiconductor_face": "(001)", "contact": "Lu3Si5", "contact_structure": "AlB₂ type with ordered vacancies", "contact_space_group": "P-62m", "spin": "none, so any magnetic order is left out", "terminating_element": null, "segregated_element": null, "method": "Periodic cells of alternating semiconductor and contact, each with two interfaces and its own orientation of the contact, which takes the strain. The learned potential PET-MAD chose each cell's endings and arrangement. Our DFT code then relaxed all but the semiconductor's middle in r²SCAN (PAW, 480 eV). A barrier joins r²SCAN's Fermi level to the bulk's HSE06 band edges through the electrostatic potential in that middle, with spin–orbit coupling in the valence edge. It and the interface energy are means of the cell's two interfaces. The interface energy is against the bulk semiconductor and the strained contact, whose strain energy is the learned potential's, at the chemical potentials given, which are in the middle of any range that is left free, and against the pure element for any added atoms. That with no reservoir has each cell at the potentials that favour it least, of those that the two crystals allow. A relaxation has settled once its forces are under 0.12 eV/Å and the next step promises under 0.03 eV, or once they are under 0.35 eV/Å and two steps have gained under 0.03 eV.", "check_against_measurements": {"summary": "The calculated electron barriers were compared with 84 published values, for cleanly laid metals and a few silicides on 16 semiconductors, and their difference between two semiconductors under one contact was 0.42 eV off (root mean square), or 0.38 eV without two partly finished cases. Diamond, SiC, GaN and ZnO were then set aside, as their barriers had been 0.6 to 1.2 eV off in separate checks of changing the contact, and on the other eleven it was 0.30 eV off, against 0.58 eV for predicting none, with barriers that were 0.16 eV too low on average, and nearly 0.4 eV on ZnS, ZnTe and CdTe. The difference between two contacts on one III–V crystal was worse than predicting none, and so was that between two nitrides or other such compounds on Si or Ge. On Ge, counting a later comparison, six of the seven contacts that were calculated under 0.35 eV measure 0.49 to 0.60. The ordered alloys, InAs, GaSb, AlSb, AlP, BP, BAs, BeTe, CdSe, the polar faces of CdS, compound contacts on any of these but Si and Ge, hole barriers, interface energies and the effect of changing the face are unchecked.", "properties": {"electron barrier": {"bar": "missed, with an error in a change of 0.42 eV, against a bar of 0.40 and 1.50 for predicting no change, once two partly finished cases are counted", "least_change_taken_as_resolved": "0.45 eV"}}, "failed": {"a barrier's change between two contacts on one III–V crystal": "an error in a change of 0.22 eV, against a bar of 0.40 and 0.17 for predicting no change", "a barrier's change between two nitrides or other such compounds on Si or Ge": "an error in a change of 0.36 eV, against a bar of 0.40 and 0.26 for predicting no change"}}, "known_limit": "Where our DFT code holds a lanthanide's 4f shell in the core, it uses pslibrary's PAW files with an added f projector. That projector was set by agreement with VASP, so a repeat in VASP isn't wholly independent.", "notes": ["with one cell, the barrier is that of the arrangement found, and another search could give a different one", "the 4f electrons of Lu are held in the core, as for a trivalent atom", "every interface is clean and at 0 K; the search lets the outer 3 to 4 Å of each crystal mix, which for a reactive metal can take up most or all of the contact, as that may be only 11 Å thick", "the search is short and can miss the lowest arrangement, and the barriers have no image lowering or band bending", "the k-mesh is shifted to leave out the zone's centre, so states at a band's very edge aren't sampled; a negative barrier means that the Fermi level lies in the band, and its size is rough", "VASP supplied the band edges' small steps from the k-mesh to the true extrema, and the spin–orbit shift"], "caution": "Some of these results are doubtful; see the notes after them.", "electron_barrier_eV": 1.2, "hole_barrier_eV": 0.75, "hse06_band_gap_eV": 1.95, "interface_energy_J_per_m2": 0.54, "interface_energy_with_no_reservoir_J_per_m2": 1.45, "values_are": "means over the cells", "cells_without_a_result": 0, "barrier_standard_error_eV": 0.14, "barrier_standard_error_is": "from the 0.14 eV by which such a contact's cells usually scatter", "chemical_potentials_against_the_elements_eV": {"B": -0.48, "P": -0.48, "Lu": -0.87, "Si": -0.52}, "cells": [{"contact_face": "(10-10)", "contact_strains_percent": [-1.8, -6.7], "area_angstrom2": 71.9, "formula": "B70Lu23P78Si30", "electron_barrier_eV": 1.2, "hole_barrier_eV": 0.75, "interface_energy_J_per_m2": 0.54, "k_mesh": [4, 4, 1], "largest_force_eV_per_angstrom": 0.088, "relaxation_settled": true, "thickest_mixed_layer_angstrom": 1.1, "contact_atoms": 53, "contact_atoms_over_3.6_angstrom_from_the_semiconductors": 37, "structure_from_the_learned_potential": {"lattice_angstrom": [[3.205, 6.409, 0.0], [-9.614, 3.205, 0.0], [-1.204, 3.565, 38.556]], "species": ["Lu", "Lu", "Lu", "Si", "Si", "Si", "Si", "Si", "Si", "P", "Lu", "Lu", "Lu", "Si", "Lu", "Si", "P", "P", "P", "P", "P", "P", "P", "B", "B", "B", "B", "B", "B", "B", "P", "P", "P", "P", "P", "P", "P", "B", "B", "B", "B", "B", "B", "B", "P", "P", "P", "P", "P", "P", "P", "B", "B", "B", "B", "B", "B", "B", "P", "P", "P", "P", "P", "P", "P", "B", "B", "B", "B", "B", "B", "B", "P", "P", "P", "P", "P", "P", "P", "B", "B", "B", "B", "B", "B", "B", "P", "P", "P", "P", "P", "P", "P", "B", "B", "B", "B", "B", "B", "B", "P", "P", "P", "P", "P", "P", "P", "B", "B", "B", "B", "B", "B", "B", "P", "P", "P", "P", "P", "P", "P", "B", "B", "B", "B", "B", "B", "B", "P", "P", "P", "P", "P", "P", "P", "B", "B", "B", "B", "B", "B", "B", "P", "P", "P", "P", "P", "P", "P", "B", "B", "B", "B", "B", "B", "B", "P", "P", "P", "P", "P", "P", "P", "Lu", "Lu", "Lu", "Si", "Lu", "Si", "Si", "Si", "Si", "Si", "Si", "Lu", "Lu", "Lu", "Lu", "Lu", "Lu", "Si", "Si", "Si", "Si", "Si", "Si", "Lu", "Lu", "Lu", "Si", "Si", "Si", "Si", "Si", "Si", "Si", "Si", "Si", "Lu", "Lu", "Lu"], "cartesian_positions_angstrom": [[-0.769, 2.727, -14.816], [-2.942, 5.896, -14.634], [-5.084, 8.978, -14.628], [-5.392, 2.226, -14.573], [-0.187, 5.336, -14.486], [-5.769, 6.336, -14.255], [1.79, 6.577, -14.223], [-7.783, 5.177, -14.188], [-3.307, 3.326, -13.799], [-3.158, 7.798, -12.766], [1.776, 4.341, -12.69], [-0.475, 7.251, -12.461], [-5.666, 4.148, -12.415], [-1.207, 4.223, -12.357], [-0.023, 1.385, -11.871], [-5.106, 8.101, -11.665], [-4.88, 6.234, -10.35], [-1.585, 3.081, -10.304], [1.562, 6.013, -10.235], [-7.954, 3.369, -10.195], [-4.75, 2.76, -10.156], [1.59, 3.57, -10.158], [-1.586, 6.851, -10.117], [-3.255, 6.436, -9.149], [-3.159, 3.148, -9.098], [-0.034, 3.254, -9.089], [-6.408, 9.603, -9.087], [-6.392, 6.435, -9.088], [-6.375, 3.162, -9.05], [-0.002, 6.418, -9.033], [-3.198, 4.804, -8.015], [-0.006, 1.616, -7.962], [-6.395, 4.808, -7.966], [-6.373, 8.013, -7.922], [-0.057, 4.82, -7.918], [-3.259, 7.987, -7.919], [-3.13, 1.595, -7.904], [-4.792, 4.814, -6.837], [-8.007, 4.798, -6.828], [-1.598, 7.999, -6.825], [1.596, 4.814, -6.82], [-1.635, 4.813, -6.799], [-1.568, 1.609, -6.771], [-4.812, 8.013, -6.76], [-1.603, 3.214, -5.659], [-1.611, 6.411, -5.667], [-8.01, 6.408, -5.685], [1.612, 6.406, -5.661], [-4.803, 3.204, -5.69], [-4.806, 6.399, -5.664], [-8.01, 3.212, -5.66], [0.004, -0.0, -4.526], [0.005, 3.209, -4.535], [-6.402, 3.209, -4.538], [-6.411, 6.404, -4.537], [-0.001, 6.408, -4.536], [-3.208, 3.204, -4.536], [-3.207, 6.41, -4.529], [0.0, 1.602, -3.399], [0.0, 4.807, -3.399], [-6.409, 4.807, -3.399], [-6.409, 8.012, -3.399], [-3.205, 1.602, -3.399], [-3.205, 4.807, -3.399], [-3.205, 8.012, -3.399], [-4.807, 8.012, -2.266], [-8.012, 4.807, -2.266], [-4.807, 1.602, -2.266], [-4.807, 4.807, -2.266], [1.602, 4.807, -2.266], [-1.602, 1.602, -2.266], [-1.602, 4.807, -2.266], [-8.012, 3.205, -1.133], [-8.012, 6.409, -1.133], [-4.807, 3.205, -1.133], [-4.807, 6.409, -1.133], [1.602, 6.409, -1.133], [-1.602, 3.205, -1.133], [-1.602, 6.409, -1.133], [-3.205, 6.409, 0.0], [-6.409, 3.205, 0.0], [0.0, 6.409, 0.0], [-3.205, 3.205, 0.0], [-6.409, 6.409, 0.0], [-9.614, 3.205, 0.0], [0.0, 3.205, 0.0], [-3.205, 8.012, 1.133], [-6.409, 4.807, 1.133], [-3.205, 1.602, 1.133], [-3.205, 4.807, 1.133], [-6.409, 8.012, 1.133], [0.0, 1.602, 1.133], [0.0, 4.807, 1.133], [-1.602, 4.807, 2.266], [-4.807, 1.602, 2.266], [1.602, 4.807, 2.266], [-1.602, 1.602, 2.266], [-4.807, 4.807, 2.266], [-4.807, 8.012, 2.266], [-8.012, 4.807, 2.266], [-1.602, 6.409, 3.399], [-4.807, 3.205, 3.399], [1.602, 6.409, 3.399], [-1.602, 3.205, 3.399], [-4.807, 6.409, 3.399], [-8.012, 3.205, 3.399], [1.602, 3.205, 3.399], [-0.002, 3.204, 4.532], [-0.002, 6.411, 4.537], [-6.407, 6.406, 4.535], [-9.613, 3.204, 4.535], [-3.206, 3.207, 4.535], [-3.204, 6.41, 4.536], [-6.409, 3.203, 4.537], [-0.008, 4.805, 5.667], [-3.212, 1.608, 5.673], [-6.403, 8.007, 5.669], [-0.004, 1.604, 5.669], [-3.208, 4.808, 5.67], [-3.201, 8.011, 5.675], [-6.404, 4.803, 5.675], [1.601, 4.802, 6.784], [-8.012, 4.796, 6.798], [-1.611, 1.618, 6.8], [-1.613, 4.822, 6.807], [-4.798, 7.991, 6.811], [-4.799, 4.795, 6.817], [-4.809, 1.614, 6.823], [1.588, 6.408, 7.903], [-8.012, 6.405, 7.921], [-8.0, 3.186, 7.932], [-1.624, 3.229, 7.944], [-1.612, 6.423, 7.955], [-4.793, 6.383, 7.957], [-4.8, 3.21, 7.982], [3.189, 6.383, 9.01], [-0.01, 3.245, 9.037], [0.006, 6.442, 9.058], [-6.411, 6.356, 9.06], [-6.415, 3.194, 9.11], [-3.198, 6.398, 9.128], [-3.197, 3.23, 9.146], [-0.01, 1.602, 10.074], [-6.435, 7.961, 10.134], [-0.016, 4.866, 10.193], [-3.176, 1.595, 10.248], [-3.201, 8.006, 10.255], [-6.432, 4.78, 10.269], [-3.181, 4.83, 10.335], [1.594, 4.796, 11.267], [-8.121, 4.814, 11.284], [-1.504, 1.616, 11.304], [-4.875, 8.003, 11.31], [-1.575, 7.965, 11.409], [-4.83, 4.818, 11.432], [-1.527, 4.838, 11.472], [-8.488, 3.227, 12.4], [1.153, 3.198, 12.395], [2.022, 6.361, 12.409], [-4.645, 3.146, 12.503], [-1.148, 3.169, 12.507], [-5.103, 6.475, 12.522], [-1.418, 6.438, 12.695], [-3.367, 8.12, 13.791], [-2.684, 1.442, 14.196], [-7.0, 7.564, 14.358], [-7.677, 4.664, 14.565], [-4.807, 4.704, 14.543], [-0.506, 0.353, 16.029], [-4.733, 6.941, 16.128], [-2.704, 3.567, 16.123], [-4.709, 2.393, 16.213], [0.684, 5.609, 16.201], [-6.72, 5.708, 16.448], [0.095, 2.978, 16.424], [-2.035, 6.183, 16.512], [-7.338, 3.088, 16.804], [-6.864, 7.866, 18.193], [-2.59, 1.378, 18.111], [-4.693, 4.601, 18.214], [-4.043, 7.236, 18.384], [0.196, 0.899, 18.323], [-1.928, 4.012, 18.327], [-5.247, 1.995, 18.648], [-7.382, 5.272, 18.779], [0.046, 5.193, 18.55], [-7.54, 2.905, 20.251], [-0.045, 2.935, 20.218], [-2.183, 6.104, 20.216], [-5.369, 6.476, 20.231], [2.062, 6.48, 20.2], [-3.252, 3.207, 20.214], [-5.275, 2.033, 21.723], [-7.41, 5.228, 21.759], [0.061, 5.205, 21.855], [-4.093, 7.262, 22.231], [0.207, 0.847, 22.097], [-1.906, 4.024, 22.071], [-4.691, 4.622, 22.227], [-6.886, 7.849, 22.221], [-2.565, 1.392, 22.287]]}, "structure_relaxed_in_r2scan": {"lattice_angstrom": [[3.205, 6.409, 0.0], [-9.614, 3.205, 0.0], [-1.097, 3.484, 38.675]], "species": ["Lu", "Lu", "Lu", "Si", "Si", "Si", "Si", "Si", "Si", "P", "Lu", "Lu", "Lu", "Si", "Lu", "Si", "P", "P", "P", "P", "P", "P", "P", "B", "B", "B", "B", "B", "B", "B", "P", "P", "P", "P", "P", "P", "P", "B", "B", "B", "B", "B", "B", "B", "P", "P", "P", "P", "P", "P", "P", "B", "B", "B", "B", "B", "B", "B", "P", "P", "P", "P", "P", "P", "P", "B", "B", "B", "B", "B", "B", "B", "P", "P", "P", "P", "P", "P", "P", "B", "B", "B", "B", "B", "B", "B", "P", "P", "P", "P", "P", "P", "P", "B", "B", "B", "B", "B", "B", "B", "P", "P", "P", "P", "P", "P", "P", "B", "B", "B", "B", "B", "B", "B", "P", "P", "P", "P", "P", "P", "P", "B", "B", "B", "B", "B", "B", "B", "P", "P", "P", "P", "P", "P", "P", "B", "B", "B", "B", "B", "B", "B", "P", "P", "P", "P", "P", "P", "P", "B", "B", "B", "B", "B", "B", "B", "P", "P", "P", "P", "P", "P", "P", "Lu", "Lu", "Lu", "Si", "Lu", "Si", "Si", "Si", "Si", "Si", "Si", "Lu", "Lu", "Lu", "Lu", "Lu", "Lu", "Si", "Si", "Si", "Si", "Si", "Si", "Lu", "Lu", "Lu", "Si", "Si", "Si", "Si", "Si", "Si", "Si", "Si", "Si", "Lu", "Lu", "Lu"], "cartesian_positions_angstrom": [[-0.827, 2.789, -14.82], [-2.989, 6.051, -14.69], [-5.083, 9.037, -14.647], [-5.291, 2.418, -14.617], [-0.256, 5.406, -14.488], [-5.806, 6.396, -14.307], [1.765, 6.614, -14.24], [-7.821, 5.25, -14.171], [-3.106, 3.594, -13.456], [-3.187, 7.977, -12.799], [1.72, 4.402, -12.679], [-0.552, 7.395, -12.518], [-5.62, 4.236, -12.402], [-1.145, 4.318, -12.266], [-0.019, 1.444, -11.838], [-5.141, 8.068, -11.657], [-4.874, 6.218, -10.331], [-1.58, 3.093, -10.266], [1.578, 6.026, -10.207], [-7.972, 3.327, -10.191], [-4.765, 2.78, -10.136], [1.59, 3.521, -10.143], [-1.584, 6.831, -10.127], [-3.252, 6.431, -9.15], [-3.164, 3.147, -9.089], [-0.027, 3.233, -9.069], [-6.41, 9.591, -9.076], [-6.398, 6.418, -9.089], [-6.384, 3.156, -9.051], [-0.001, 6.409, -9.047], [-3.198, 4.8, -8.006], [-0.003, 1.601, -7.946], [-6.397, 4.797, -7.96], [-6.375, 7.999, -7.917], [-0.049, 4.816, -7.911], [-3.257, 7.983, -7.918], [-3.134, 1.586, -7.904], [-4.793, 4.809, -6.834], [-8.004, 4.789, -6.82], [-1.598, 7.993, -6.824], [1.599, 4.808, -6.816], [-1.631, 4.808, -6.798], [-1.572, 1.602, -6.77], [-4.811, 8.004, -6.759], [-1.604, 3.208, -5.659], [-1.61, 6.408, -5.668], [-8.011, 6.403, -5.682], [1.613, 6.402, -5.659], [-4.803, 3.2, -5.691], [-4.804, 6.394, -5.662], [-8.009, 3.205, -5.657], [0.004, -0.002, -4.526], [0.003, 3.208, -4.535], [-6.402, 3.207, -4.538], [-6.411, 6.403, -4.537], [-0.0, 6.407, -4.536], [-3.208, 3.202, -4.536], [-3.205, 6.408, -4.529], [0.0, 1.602, -3.399], [0.0, 4.807, -3.399], [-6.409, 4.807, -3.399], [-6.409, 8.012, -3.399], [-3.205, 1.602, -3.399], [-3.205, 4.807, -3.399], [-3.205, 8.012, -3.399], [-4.807, 8.012, -2.266], [-8.012, 4.807, -2.266], [-4.807, 1.602, -2.266], [-4.807, 4.807, -2.266], [1.602, 4.807, -2.266], [-1.602, 1.602, -2.266], [-1.602, 4.807, -2.266], [-8.012, 3.205, -1.133], [-8.012, 6.409, -1.133], [-4.807, 3.205, -1.133], [-4.807, 6.409, -1.133], [1.602, 6.409, -1.133], [-1.602, 3.205, -1.133], [-1.602, 6.409, -1.133], [-3.205, 6.409, 0.0], [-6.409, 3.205, 0.0], [0.0, 6.409, 0.0], [-3.205, 3.205, 0.0], [-6.409, 6.409, 0.0], [-9.614, 3.205, 0.0], [0.0, 3.205, 0.0], [-3.205, 8.012, 1.133], [-6.409, 4.807, 1.133], [-3.205, 1.602, 1.133], [-3.205, 4.807, 1.133], [-6.409, 8.012, 1.133], [0.0, 1.602, 1.133], [0.0, 4.807, 1.133], [-1.602, 4.807, 2.266], [-4.807, 1.602, 2.266], [1.602, 4.807, 2.266], [-1.602, 1.602, 2.266], [-4.807, 4.807, 2.266], [-4.807, 8.012, 2.266], [-8.012, 4.807, 2.266], [-1.602, 6.409, 3.399], [-4.807, 3.205, 3.399], [1.602, 6.409, 3.399], [-1.602, 3.205, 3.399], [-4.807, 6.409, 3.399], [-8.012, 3.205, 3.399], [1.602, 3.205, 3.399], [-0.003, 3.206, 4.529], [-0.003, 6.413, 4.534], [-6.408, 6.407, 4.532], [-9.615, 3.203, 4.532], [-3.207, 3.207, 4.532], [-3.205, 6.412, 4.533], [-6.41, 3.204, 4.533], [-0.008, 4.807, 5.662], [-3.215, 1.609, 5.669], [-6.406, 8.008, 5.664], [-0.007, 1.604, 5.661], [-3.209, 4.809, 5.665], [-3.205, 8.014, 5.669], [-6.408, 4.805, 5.668], [1.598, 4.804, 6.78], [-8.018, 4.8, 6.789], [-1.614, 1.618, 6.792], [-1.614, 4.823, 6.8], [-4.802, 7.995, 6.804], [-4.803, 4.798, 6.809], [-4.816, 1.617, 6.814], [1.586, 6.412, 7.895], [-8.02, 6.405, 7.912], [-8.007, 3.192, 7.92], [-1.623, 3.23, 7.935], [-1.618, 6.429, 7.941], [-4.8, 6.385, 7.948], [-4.807, 3.214, 7.974], [3.189, 6.387, 9.0], [-0.014, 3.245, 9.032], [-0.005, 6.449, 9.037], [-6.421, 6.359, 9.048], [-6.425, 3.198, 9.097], [-3.204, 6.403, 9.113], [-3.198, 3.233, 9.13], [-0.013, 1.6, 10.075], [-6.438, 7.966, 10.111], [-0.023, 4.88, 10.165], [-3.181, 1.602, 10.227], [-3.216, 8.008, 10.239], [-6.445, 4.783, 10.257], [-3.187, 4.836, 10.321], [1.587, 4.792, 11.224], [-8.125, 4.816, 11.286], [-1.515, 1.617, 11.294], [-4.884, 8.008, 11.296], [-1.579, 7.969, 11.378], [-4.839, 4.819, 11.424], [-1.534, 4.851, 11.456], [-8.501, 3.213, 12.392], [1.169, 3.23, 12.337], [2.002, 6.356, 12.368], [-4.665, 3.148, 12.486], [-1.142, 3.181, 12.474], [-5.125, 6.469, 12.517], [-1.422, 6.454, 12.668], [-3.384, 8.134, 13.772], [-2.653, 1.431, 14.152], [-7.03, 7.47, 14.362], [-7.688, 4.633, 14.655], [-4.813, 4.673, 14.561], [-0.435, 0.315, 16.059], [-4.68, 6.908, 16.182], [-2.638, 3.552, 16.142], [-4.656, 2.4, 16.26], [0.733, 5.605, 16.221], [-6.674, 5.69, 16.478], [0.158, 2.957, 16.508], [-1.975, 6.176, 16.602], [-7.272, 3.074, 16.891], [-6.791, 7.867, 18.223], [-2.519, 1.36, 18.098], [-4.63, 4.596, 18.216], [-3.977, 7.243, 18.426], [0.252, 0.91, 18.375], [-1.886, 4.007, 18.376], [-5.175, 1.964, 18.686], [-7.328, 5.255, 18.802], [0.089, 5.161, 18.556], [-7.488, 2.879, 20.346], [-0.006, 2.942, 20.277], [-2.138, 6.075, 20.293], [-5.216, 6.487, 20.305], [2.194, 6.525, 20.25], [-3.155, 3.186, 20.273], [-5.253, 1.974, 21.855], [-7.376, 5.219, 21.92], [0.108, 5.168, 22.006], [-4.113, 7.226, 22.455], [0.242, 0.871, 22.166], [-1.86, 4.019, 22.178], [-4.636, 4.576, 22.304], [-6.842, 7.859, 22.264], [-2.516, 1.378, 22.424]]}}], "notes_on_the_results": {"notes": ["in cell 1 the two interfaces together are rich in the semiconductor's anions, as the search could choose among a face's endings and add atoms; a real contact with fewer to draw on could have another barrier", "the search could add or remove atoms at the chemical potentials given, as if from a reservoir, and the interface energy includes what that gained; had the two crystals been their only source, with pure elements left over, the same cells would give 1.45 J/m², or less if those elements reacted in turn"]}, "run_times": ["structure search with the learned potential PET-MAD (201 atoms): 732 s on 16 vCPUs (Intel Xeon).", "r²SCAN relaxation in our DFT code (201 atoms): 1,089 s on 16 vCPUs (Intel Xeon).", "r²SCAN single point in our DFT code (201 atoms): 1,919 s on 16 vCPUs (Intel Xeon)."]}